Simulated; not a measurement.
{"formula": "La6P5F", "space_group": "C2/m", "property": "relaxed structure and formation energy", "method": {"name": "r²SCAN+rVV10", "program": "dft", "known_error": "On compounds with a large volume per atom in our tests, it missed measured formation enthalpies by 0.06 eV per atom and volumes by 1.7% on average. Its competing phases and elements may have used one too. Put on one zero, their energies agreed within 0.13 meV per atom in nine of ten, but about one magnetic run in fifty ended in another state."}, "notes": ["A learned potential took the relaxation's first steps, and DFT finished it. No distortion of lower symmetry was looked for, except any that an order of spins or orbitals brings, so the crystal may be unstable against one.", "The hull is built from a list of measured and predicted phases of these elements, in the same method. Most of those were relaxed by a learned potential and then loosely by DFT, which in a few left the potential's cell as it was.", "The states at the Fermi level are averaged over about 0.1 eV.", "A label such as La1 counts that element's sites, in the structure's order.", "The formation energy is relative to double hcp La, black P (measured enthalpies usually start from red P or else from white P, which lies higher) and F₂ molecules.", "Our list of phases has no other structure of this formula, so none was compared."], "structure": {"cell": {"a": 7.28, "b": 12.608, "c": 7.281, "beta": 109.53}, "sites": [["La", "4i", 0.2482, 0, 0.7528], ["La", "8j", 0.2491, 0.1675, 0.2496], ["P", "2a", 0, 0, 0], ["P", "4g", 0, 0.3319, 0], ["P", "4h", 0, 0.1665, 0.5], ["F", "2d", 0, 0.5, 0.5]], "relaxed_in": "r²SCAN+rVV10", "before_relaxation": {"source": "a calculated one from the Alexandria database", "space_group": "C2/m", "cell": {"a": 7.3, "b": 12.63, "c": 7.293, "beta": 109.55}, "sites": [["La", "4i", 0.247, 0, 0.7537], ["La", "8j", 0.2483, 0.1681, 0.2488], ["P", "2a", 0, 0, 0], ["P", "4g", 0, 0.3323, 0], ["P", "4h", 0, 0.1666, 0.5], ["F", "2d", 0, 0.5, 0.5]]}}, "values": {"formation_energy_eV_per_atom": -2.022, "energy_above_hull_meV_per_atom": 6, "cohesive_energy_eV_per_atom": 5.69, "band_gap_eV": 0.0, "states_at_fermi_level_per_eV_per_atom": 0.3, "unenhanced_sommerfeld_coefficient_mJ_per_K2_per_mol_of_atoms": 0.71, "density_g_per_cm3": 5.31, "volume_Å3_per_atom": 26.24, "magnetic_order": "none", "dimensions_of_bonding": 3, "is_polar": false, "nearest_neighbours_Å": {"La–P": 2.95, "La–F": 2.98}, "neighbours": {"La1": "5 P (1 at 2.95, 2 at 2.97 and 2 at 2.98 Å) and 1 F at 3.00 Å [LaP₅F octahedron]", "La2": "5 P (1 at 2.95, 3 at 2.97 and 1 at 2.98 Å) and 1 F at 2.98 Å [LaP₅F octahedron]", "P1": "6 La (2 at 2.95 and 4 at 2.97 Å)", "P2": "6 La (2 at 2.95 and 4 at 2.98 Å)", "P3": "6 La at 2.97 Å", "F": "6 La (4 at 2.98 and 2 at 3.00 Å)"}, "lowest_mixture_of_other_formulas": [{"formula": "La6P5", "space_group": "C2/m", "share_of_atoms": 0.611, "formation_energy_eV_per_atom": -1.663, "structure_is_from": "Alexandria"}, {"formula": "LaP", "space_group": "Fm-3m", "share_of_atoms": 0.278, "formation_energy_eV_per_atom": -1.819, "structure_is_from": "the Materials Project"}, {"formula": "LaF3", "space_group": "P6_3cm", "share_of_atoms": 0.111, "formation_energy_eV_per_atom": -4.559, "structure_is_from": "the Materials Project"}], "energy_above_that_mixture_meV_per_atom": 6}, "notes_on_the_results": {"notes": ["Through its 5 P and 1 F, each La shares edges with 12 La, and corners with 6 La (La–P/F–La 179 to 180°).", "The relaxed crystal is itself among the listed phases, one from Alexandria.", "No lower state came from starting with parallel spins."]}, "run_times": {"relaxation_and_ground_state": ["The learned potential PET-MAD, first guess at the structure, which DFT may not use (12 atoms): 13 s on 4 vCPUs (Intel Xeon).", "r²SCAN+rVV10 single point, 2 runs (12 atoms): 16 s (96 k-points, light settings) and 27 s (36 k-points, spin-polarised) on 4 vCPUs (AMD EPYC).", "r²SCAN+rVV10 single point, 3 runs (12 atoms): from 9 s (96 k-points, spin-polarised, light settings) to 16 s (288 k-points) on 16 vCPUs, summing to 36 s.", "r²SCAN+rVV10 relaxation (12 atoms, 5×5×5 k-mesh, 4 steps): 11 s on 16 vCPUs (AMD EPYC).", "r²SCAN+rVV10 single point with band energies (12 atoms, 160 k-points, bands at 241 k-points): 25 s on 16 vCPUs (AMD EPYC).", "Together these used 23 vCPU-minutes."]}}